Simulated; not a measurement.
{"material": "amorphous Ge₀.₉Ta₀.₁O₂.₀₅ on 4H-SiC", "family": "amorphous insulators on GaN and silicon carbide", "design": {"channel": "4H-SiC", "host": "Ge", "guest": "Ta", "share": 0.1, "nitrogen": 0}, "what": "one cell of amorphous Ge₀.₉Ta₀.₁O₂.₀₅", "formula": "Ta4Ge33O76", "method": "Quenched from the melt with the learned potential PET-MAD, which also gave the vibrations, and relaxed with its cell in r²SCAN (our DFT code). The gap with vibrations is from one snapshot, so its difference from the gap at rest is noisy. A gap is at Γ. It passes over one filled level for every 20 anions, and up to as many empty ones that are spread over fewer than ten atoms. The optical permittivity is from r²SCAN in VASP.", "check_against_measurements": {"summary": "Barriers for holes were compared with 18 photoemission values from three groups, mostly of simple oxides on GaN. A change of insulator within one group's values was 0.63 eV off, against 1.03 eV for predicting no change, but among the metal oxides alone it was hardly better than predicting no change. Barriers for electrons failed the same check (1.6 eV off, no better than no change), and oxynitrides, the interface's own dipole and the other properties are unchecked.", "properties": {"barrier for holes": {"bar": "missed, with an error in a change of 0.63 eV, where 0.5 was allowed and predicting no change gives 1.03", "least_change_taken_as_resolved": "0.65 eV"}}, "failed": {"barrier for electrons": "an error in a change of 1.63 eV, against a bar of 0.50 and 1.60 for predicting no change"}}, "known_limit": "Against 12 measured cases on GaN and SiC, ten of this method's conduction edges were within about 0.8 eV, as often high as low. MgO's was about 3 eV too low, and that of an oxide of Al and Ti 1.5 eV too high. So a change in the barrier for electrons between insulators was no better than predicting none.", "caveats": ["By our own rule, a cell is partly crystallised if its cations' strongest Bragg peak is over half a perfect crystal's. Glassy ones have 0.15 to 0.4 of it, and some lie between.", "The hybrid's gaps of these glasses can miss those of real films by about 2 eV either way. Silica's is 9.9 eV against a measured 8.9 (Afanas'ev and Stesmans, 2000), and MgO's barriers on GaN are 2.3 eV for holes and 0.1 for electrons, against a measured 1.2 and 2.8 (Supardan and colleagues, 2019)."], "quench_ps": 13.8, "partly_crystallised": false, "density_g_cm3": 3.635, "optical_permittivity_zz": 2.501, "gap_ev": {"r2scan": 3.743, "hse06": 4.911, "dielectric_dependent_pbe0": 7.253, "dielectric_dependent_pbe0_with_vibrations": 7.031}, "cations": {"Ge": {"anions_around": 4.121, "median_bond_angstrom": 1.756}, "Ta": {"anions_around": 5.0, "median_bond_angstrom": 1.937}}, "largest_force_left_ev_angstrom": 0.041, "structure_from_learned_potential": {"lattice_angstrom": [[12.564, 0.0, 0.0], [0.0, 12.564, 0.0], [0.0, 0.0, 12.564]], "sites_fractional": [["O", 0.2934, 0.1404, 0.8687], ["O", 0.5251, 0.6235, 0.8967], ["O", 0.8431, 0.415, 0.8515], ["Ge", 0.1584, 0.1948, 0.4521], ["Ge", 0.8122, 0.2614, 0.1692], ["O", 0.7608, 0.6207, 0.8125], ["O", 0.873, 0.9486, 0.6142], ["Ge", 0.3399, 0.1679, 0.9975], ["Ge", 0.4954, 0.548, 0.594], ["O", 0.7632, 0.1468, 0.105], ["Ge", 0.868, 0.5348, 0.7821], ["O", 0.9128, 0.4402, 0.3444], ["O", 0.4149, 0.5969, 0.6972], ["Ge", 0.5409, 0.328, 0.0331], ["Ge", 0.9273, 0.1894, 0.3858], ["Ge", 0.89, 0.7291, 0.4751], ["Ta", 0.2757, 0.4346, 0.512], ["O", 0.5087, 0.6431, 0.4934], ["Ge", 0.7426, 0.5411, 0.5669], ["O", 0.5088, 0.3804, 0.2995], ["O", 0.2416, 0.2835, 0.5153], ["O", 0.6739, 0.7591, 0.9629], ["Ge", 0.9636, 0.8569, 0.6685], ["Ge", 0.1719, 0.9858, 0.6025], ["O", 0.3615, 0.8557, 0.1357], ["O", 0.1179, 0.0962, 0.5412], ["O", 0.4263, 0.9951, 0.4454], ["Ge", 0.238, 0.222, 0.2169], ["O", 0.3256, 0.4473, 0.1521], ["O", 0.58, 0.9737, 0.5903], ["O", 0.5706, 0.8065, 0.7584], ["O", 0.2909, 0.5883, 0.478], ["O", 0.7722, 0.6638, 0.5083], ["O", 0.9783, 0.7505, 0.5793], ["O", 0.1486, 0.4846, 0.023], ["Ta", 0.0418, 0.9269, 0.0745], ["Ge", 0.5538, 0.7596, 0.8875], ["O", 0.939, 0.0543, 0.4133], ["O", 0.508, 0.4639, 0.0499], ["O", 0.8236, 0.9174, 0.0442], ["O", 0.9858, 0.8155, 0.1578], ["O", 0.4033, 0.8406, 0.6126], ["Ge", 0.3561, 0.8831, 0.487], ["O", 0.5959, 0.9452, 0.137], ["O", 0.0382, 0.2601, 0.4272], ["O", 0.1838, 0.9556, 0.0948], ["O", 0.7633, 0.757, 0.2031], ["O", 0.7337, 0.3391, 0.2573], ["Ta", 0.0351, 0.5215, 0.3638], ["Ge", 0.3942, 0.4566, 0.2756], ["O", 0.9647, 0.0457, 0.1207], ["O", 0.6104, 0.9001, 0.3624], ["O", 0.7286, 0.046, 0.4688], ["O", 0.6263, 0.5315, 0.6416], ["O", 0.2773, 0.9176, 0.8991], ["O", 0.9714, 0.6529, 0.3896], ["O", 0.8535, 0.3449, 0.0661], ["Ge", 0.7516, 0.6478, 0.9471], ["Ge", 0.5036, 0.9063, 0.6842], ["O", 0.6551, 0.3301, 0.9518], ["Ge", 0.7715, 0.4042, 0.9705], ["O", 0.1468, 0.3296, 0.2104], ["O", 0.4198, 0.5915, 0.2905], ["Ge", 0.8448, 0.9737, 0.4781], ["O", 0.9791, 0.5964, 0.8395], ["O", 0.428, 0.4358, 0.5432], ["O", 0.8507, 0.8479, 0.416], ["O", 0.2288, 0.1887, 0.08], ["O", 0.3946, 0.0473, 0.0418], ["O", 0.2127, 0.5963, 0.8167], ["O", 0.5617, 0.7604, 0.2039], ["Ge", 0.4321, 0.5405, 0.9609], ["Ge", 0.3134, 0.5209, 0.7562], ["Ge", 0.1863, 0.4498, 0.1524], ["Ge", 0.3104, 0.9355, 0.0347], ["O", 0.1957, 0.1441, 0.3247], ["O", 0.1163, 0.5377, 0.2394], ["Ge", 0.7921, 0.3743, 0.3792], ["Ta", 0.5794, 0.0198, 0.441], ["O", 0.4765, 0.8352, 0.9728], ["Ge", 0.1973, 0.5983, 0.9546], ["O", 0.821, 0.2568, 0.4469], ["Ge", 0.8225, 0.0262, 0.1356], ["O", 0.3685, 0.7871, 0.3882], ["O", 0.2192, 0.9033, 0.5014], ["O", 0.3267, 0.622, 0.0081], ["Ge", 0.3251, 0.0178, 0.811], ["O", 0.4601, 0.9944, 0.7842], ["O", 0.4313, 0.268, 0.9746], ["Ge", 0.6657, 0.8644, 0.2347], ["O", 0.5591, 0.1498, 0.3552], ["O", 0.7759, 0.9657, 0.2502], ["O", 0.7405, 0.5325, 0.0215], ["O", 0.1072, 0.7033, 0.9713], ["O", 0.9235, 0.7938, 0.7847], ["O", 0.1156, 0.4744, 0.4727], ["O", 0.0175, 0.8764, 0.941], ["Ge", 0.4992, 0.8442, 0.1137], ["O", 0.2476, 0.4453, 0.6634], ["O", 0.9158, 0.2113, 0.2477], ["O", 0.2756, 0.0263, 0.6832], ["Ge", 0.508, 0.244, 0.2655], ["Ge", 0.9917, 0.7331, 0.8929], ["Ge", 0.3945, 0.6539, 0.4125], ["O", 0.3758, 0.456, 0.8644], ["O", 0.7169, 0.4547, 0.4598], ["O", 0.8555, 0.5091, 0.6456], ["O", 0.8772, 0.708, 0.997], ["O", 0.576, 0.2491, 0.1425], ["O", 0.2982, 0.4057, 0.36], ["O", 0.3766, 0.2185, 0.2276], ["O", 0.0846, 0.9211, 0.6889], ["Ge", 0.8534, 0.7968, 0.1101]]}, "structure_after_r2scan": {"lattice_angstrom": [[12.653, -0.123, -0.16], [-0.123, 12.7, 0.444], [-0.16, 0.444, 12.346]], "sites_fractional": [["O", 0.3155, 0.1457, 0.8493], ["O", 0.5301, 0.6187, 0.9023], ["O", 0.8675, 0.4326, 0.8918], ["Ge", 0.1666, 0.1926, 0.4254], ["Ge", 0.7578, 0.2527, 0.1851], ["O", 0.7688, 0.6267, 0.8244], ["O", 0.8552, 0.9321, 0.6036], ["Ge", 0.3587, 0.1688, 0.9816], ["Ge", 0.4952, 0.5377, 0.6002], ["O", 0.7462, 0.1483, 0.0943], ["Ge", 0.879, 0.5476, 0.8036], ["O", 0.9045, 0.4299, 0.362], ["O", 0.4145, 0.5836, 0.6996], ["Ge", 0.5504, 0.3368, 0.0257], ["Ge", 0.9294, 0.1623, 0.3815], ["Ge", 0.882, 0.7109, 0.4762], ["Ta", 0.2739, 0.4271, 0.512], ["O", 0.5062, 0.6396, 0.4979], ["Ge", 0.7455, 0.5183, 0.5857], ["O", 0.5124, 0.3988, 0.3027], ["O", 0.2297, 0.2802, 0.5077], ["O", 0.6772, 0.7653, 0.9613], ["Ge", 0.9526, 0.8506, 0.6617], ["Ge", 0.1676, 0.9812, 0.5883], ["O", 0.3576, 0.8505, 0.1319], ["O", 0.1194, 0.092, 0.5157], ["O", 0.4221, 0.9909, 0.4322], ["Ge", 0.2617, 0.2332, 0.1949], ["O", 0.3198, 0.476, 0.1506], ["O", 0.5772, 0.9724, 0.584], ["O", 0.5685, 0.8039, 0.7559], ["O", 0.2885, 0.5802, 0.4749], ["O", 0.7707, 0.6293, 0.4975], ["O", 0.959, 0.7352, 0.5909], ["O", 0.1413, 0.5021, 0.0167], ["Ta", 0.0356, 0.9464, 0.0795], ["Ge", 0.5546, 0.7552, 0.8896], ["O", 0.9419, 0.0272, 0.4104], ["O", 0.4973, 0.4569, 0.0566], ["O", 0.8446, 0.9414, 0.0506], ["O", 0.9885, 0.8298, 0.1696], ["O", 0.3972, 0.8383, 0.6116], ["Ge", 0.3506, 0.88, 0.4802], ["O", 0.5919, 0.9425, 0.1215], ["O", 0.0463, 0.2354, 0.365], ["O", 0.1803, 0.9688, 0.1], ["O", 0.7585, 0.7642, 0.1962], ["O", 0.7176, 0.3127, 0.3064], ["Ta", 0.0256, 0.5151, 0.3656], ["Ge", 0.3943, 0.4689, 0.2741], ["O", 0.9717, 0.0683, 0.1264], ["O", 0.6012, 0.9037, 0.3529], ["O", 0.7264, 0.0388, 0.4505], ["O", 0.625, 0.5179, 0.6513], ["O", 0.27, 0.9286, 0.9004], ["O", 0.97, 0.6456, 0.3951], ["O", 0.8266, 0.3547, 0.1126], ["Ge", 0.7612, 0.6615, 0.9571], ["Ge", 0.499, 0.9036, 0.6805], ["O", 0.6622, 0.3615, 0.9485], ["Ge", 0.7778, 0.4235, 0.9964], ["O", 0.1613, 0.3273, 0.1892], ["O", 0.4195, 0.6012, 0.2909], ["Ge", 0.8324, 0.9547, 0.4624], ["O", 0.9875, 0.6185, 0.8517], ["O", 0.4259, 0.4294, 0.5484], ["O", 0.8341, 0.8277, 0.4121], ["O", 0.2506, 0.203, 0.0575], ["O", 0.3941, 0.0462, 0.0438], ["O", 0.2081, 0.5927, 0.8007], ["O", 0.5584, 0.761, 0.2083], ["Ge", 0.4271, 0.5413, 0.9611], ["Ge", 0.3065, 0.5117, 0.756], ["Ge", 0.182, 0.4594, 0.1479], ["Ge", 0.3004, 0.9422, 0.0389], ["O", 0.2379, 0.1528, 0.3137], ["O", 0.1012, 0.5256, 0.2364], ["Ge", 0.8008, 0.3462, 0.4145], ["Ta", 0.5746, 0.0178, 0.4315], ["O", 0.4728, 0.8234, 0.9678], ["Ge", 0.1966, 0.6107, 0.9389], ["O", 0.8589, 0.232, 0.4732], ["Ge", 0.8307, 0.0486, 0.1469], ["O", 0.36, 0.7845, 0.3873], ["O", 0.2159, 0.9014, 0.4924], ["O", 0.3284, 0.6309, 0.9884], ["Ge", 0.3259, 0.0195, 0.8018], ["O", 0.4565, 0.9885, 0.7756], ["O", 0.4684, 0.2512, 0.9609], ["Ge", 0.662, 0.8668, 0.2287], ["O", 0.5535, 0.1583, 0.3571], ["O", 0.7739, 0.9636, 0.2489], ["O", 0.7504, 0.5485, 0.0431], ["O", 0.1254, 0.7247, 0.9564], ["O", 0.9189, 0.8105, 0.7926], ["O", 0.1143, 0.464, 0.4713], ["O", 0.0213, 0.8906, 0.9475], ["Ge", 0.4942, 0.841, 0.1082], ["O", 0.2465, 0.4309, 0.666], ["O", 0.8579, 0.1689, 0.256], ["O", 0.266, 0.0258, 0.6745], ["Ge", 0.5199, 0.2674, 0.2715], ["Ge", 0.997, 0.7538, 0.9008], ["Ge", 0.3925, 0.6537, 0.4137], ["O", 0.3661, 0.4512, 0.8755], ["O", 0.7324, 0.4068, 0.5104], ["O", 0.8591, 0.5081, 0.6717], ["O", 0.8837, 0.7267, 0.0059], ["O", 0.6025, 0.2746, 0.1519], ["O", 0.3028, 0.4054, 0.3586], ["O", 0.4002, 0.252, 0.1975], ["O", 0.0757, 0.9134, 0.6696], ["Ge", 0.8566, 0.8143, 0.1154]]}, "run_times": ["r²SCAN and HSE06 on the channel's crystal in our DFT code (8 atoms): 8 s on 16 vCPUs (Intel Xeon).", "melt, quench and vibrations of the glass with PET-MAD, 6 runs (113 atoms): 2,566 to 3,112 s each on 4 vCPUs (AMD EPYC).", "r²SCAN relaxation of the glass in our DFT code, 6 runs (113 atoms): 136 to 574 s each on 16 vCPUs (AMD EPYC, Intel Xeon).", "levels of the glass in our DFT code, once with HSE06 and twice with dielectric-dependent PBE0, 6 runs (113 atoms): 417 to 1,131 s each on 16 vCPUs (AMD EPYC, Intel Xeon).", "melt and quench of the insulator on the channel with PET-MAD, 10 runs (290 atoms): 890 to 2,941 s each on 16 vCPUs (AMD EPYC, Intel Xeon).", "r²SCAN relaxation of the stack in our DFT code, 10 runs (386 atoms): 218 to 754 s each on 16 vCPUs (AMD EPYC, Intel Xeon)."]}